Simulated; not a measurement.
{"material": "amorphous SiO₂/largely crystalline HfO₂ with an oxide layer of 50% Ce and 50% Ti", "family": "dipole layers between amorphous silica and largely crystalline hafnia", "design": {"dopant": "Ti", "codopant": "Ce", "share": 50}, "added_cations_1e14_per_cm2": {"Ce": 3.63, "Ti": 3.63}, "method": "Learned potentials made this structure. NEP89 quenched the two films, and PET-MAD relaxed them, and then, with every mass set to 25 u, melted the middle of the stack at 5000 K, held it at 3200 K for 4.5 ps, cooled it to 1400 K in 9 ps and then to 100 K, and relaxed it. r²SCAN at 500 eV (PAW, Γ point, dipole correction) then relaxed it for up to 12 steps, towards 0.12 eV/Å. Atoms tagged 0 stayed where the potentials put them, and those tagged 2 moved as one body. The undoped stacks' and crystalline oxides' values were calculated beforehand in the DFT code, with the same PAW files. A threshold shift is the vacuum step of a blank, which is the same stack with a layer of HfO₂, less this stack's.", "check_against_measurements": "This method missed its check: for six elements, differences between mean shifts were 0.32 V off, where 0.25 was allowed and predicting no change gives 0.44. That supports a large change's direction, and not its size. The other quantities are unchecked. No measured shift was compared for Ce. Measured with Ti alone, in other stacks: about +0.25 V for 1 nm of its oxide (Maeng et al., Applied Physics Letters 96, 082905, 2010).", "limits": "There is no silicon channel, gate metal or fixed charge, and the layer was put at the interface by hand. The potentials have no explicit long-range electrostatics. PET-MAD's energies favour large dipoles more than r²SCAN's do, so it probably exaggerates differences between layers. The slab's free faces can set its gap. The melt's height is fixed by an assumed volume for each oxide, which the added thickness mostly repeats.", "note": "This is one small glass. Its step scatters from glass to glass by 0.6 to 1.2 V, depending on the layer, so only the mean of many is a prediction. A state's shares are as the DFT code divides it among the atoms, and another division would give other shares.", "zero_of_the_shifts": "The blank only adds HfO₂ to HfO₂, which should shift nothing, yet its vacuum step lies 0.26 ± 0.05 V from that of the stack with no layer, for an unknown cause. So the zero of these shifts is unsure by about that much, and those from the blank were mostly more negative than the measured ones.", "threshold_shift_of_all_cells_V": {"mean": -0.348, "standard_error": 0.055, "cells": 124, "mean_from_the_stack_with_no_layer": -0.085}, "r2SCAN": {"vacuum_step_hafnia_less_silica_eV": -2.101, "slab_gap_eV": 1.677, "highest_filled_state_shares": {"O": 0.89, "Si": 0.0, "Hf": 0.03, "Ti": 0.0, "Ce": 0.08}, "lowest_empty_state_shares": {"O": 0.04, "Si": 0.0, "Hf": 0.0, "Ti": 0.0, "Ce": 0.96}, "threshold_shift_V": 0.871, "largest_force_left_eV_per_angstrom": 0.082, "dopants": {"Ce": {"effective_coordination_number": 4.97, "oxygen_bond_angstrom": 2.23, "share_of_its_oxygens_on_Si": 0.16, "share_of_its_oxygens_on_Hf": 0.84}, "Ti": {"effective_coordination_number": 4.3, "oxygen_bond_angstrom": 1.866, "share_of_its_oxygens_on_Si": 0.21, "share_of_its_oxygens_on_Hf": 0.68}}, "Si_O_Si_bridges": 43, "oxygens_on_one_Si": 10, "O_O_bonds": 0}, "structure_from_the_learned_potentials": {"cell_angstrom": [10.5, 10.5, 29.0], "elements": "O Si O O Si Si O O O O O Si O Si O Si O O Si O O O O Si Si O Si O Si O Si O O O Si Si O O Si O O O Si O Si O Si Si Si O O O Si Si O O O Si O O O O O O O Si O O O O O O O O O Hf Hf O O O O O O O O Hf O O O O O O O Hf O O O O O O Hf Hf O O O O Hf O Hf Hf O O O Hf Hf O O O O Hf O O O Hf O Hf O O O Hf Hf Hf O Hf O Hf O Hf Hf Hf Hf O O Hf O Ti O Ce O Ti O O O Ce O Ce O Ti O O O Ce O O O O O Ti", "tags": "100000110010011000101101101111001010101110010001001100001110001000001010212211122222122112221212211112211111122111121221112122222222221111221111111111111111111111111111", "positions_angstrom": [[8.349, 9.489, 9.495], [5.124, 1.172, 6.085], [5.323, 3.706, 8.423], [8.865, 1.651, 5.788], [7.66, 2.62, 6.307], [10.136, 1.412, 6.758], [10.411, 10.2, 12.268], [4.454, 10.275, 18.902], [8.237, 4.099, 6.054], [4.528, 6.225, 8.429], [2.978, 3.555, 12.214], [8.641, 9.618, 7.915], [7.549, 8.554, 5.063], [3.243, 2.005, 12.754], [2.777, 4.463, 15.878], [0.167, 6.698, 8.449], [8.772, 8.165, 7.213], [3.753, 8.69, 8.89], [2.964, 10.033, 9.268], [9.89, 0.076, 7.636], [9.026, 3.441, 10.029], [3.464, 2.14, 14.335], [0.75, 8.021, 7.653], [0.127, 6.344, 11.502], [2.553, 9.582, 15.705], [2.434, 0.303, 7.948], [7.195, 8.86, 10.465], [7.82, 7.93, 11.583], [2.237, 4.251, 10.913], [3.402, 4.464, 9.857], [5.025, 7.752, 8.473], [9.002, 6.321, 5.244], [6.181, 1.858, 10.15], [10.246, 2.674, 7.786], [0.902, 0.381, 11.192], [6.013, 2.256, 8.62], [1.723, 9.792, 10.285], [3.163, 4.462, 7.025], [10.332, 2.686, 9.466], [9.461, 5.288, 11.924], [6.271, 10.0, 11.179], [3.552, 1.296, 5.704], [1.809, 5.321, 6.723], [1.826, 9.532, 14.262], [9.44, 5.14, 6.272], [1.423, 5.681, 8.276], [2.34, 0.419, 6.339], [8.398, 4.125, 11.357], [8.935, 7.883, 5.604], [7.305, 10.165, 7.19], [4.007, 0.466, 10.049], [2.002, 1.214, 12.067], [4.047, 4.688, 8.417], [1.264, 8.144, 6.103], [5.156, 1.198, 7.723], [0.493, 4.634, 6.003], [6.195, 7.954, 9.549], [5.304, 0.758, 10.95], [10.489, 1.225, 10.147], [9.471, 5.82, 7.75], [0.996, 1.225, 5.933], [10.416, 8.448, 5.2], [0.203, 7.441, 12.676], [2.024, 6.709, 5.857], [6.22, 2.295, 5.595], [6.49, 9.203, 6.142], [7.465, 2.416, 7.911], [5.609, 8.139, 6.997], [10.362, 6.966, 10.005], [2.268, 9.375, 5.816], [1.125, 3.431, 10.085], [5.518, 10.246, 5.407], [4.365, 5.057, 23.887], [7.997, 6.306, 19.531], [6.85, 10.306, 22.119], [8.325, 3.307, 23.506], [1.413, 5.202, 17.066], [10.214, 7.282, 18.184], [0.896, 3.102, 17.468], [1.6, 3.303, 22.12], [4.368, 8.555, 23.884], [6.847, 3.308, 22.124], [9.572, 3.315, 21.919], [4.368, 1.556, 23.884], [5.298, 7.327, 13.186], [5.735, 5.057, 22.414], [4.325, 10.308, 21.927], [2.921, 8.324, 20.09], [1.572, 5.601, 11.48], [1.6, 6.803, 22.123], [1.925, 1.551, 23.934], [9.62, 1.558, 23.873], [1.535, 10.288, 19.02], [0.486, 5.054, 22.406], [8.255, 3.262, 18.273], [7.179, 8.558, 23.935], [1.924, 5.051, 23.936], [9.829, 0.878, 17.696], [4.702, 1.398, 12.294], [6.543, 0.721, 17.531], [9.794, 10.481, 19.578], [0.49, 8.552, 22.403], [4.321, 6.809, 21.928], [3.905, 2.476, 17.848], [2.877, 4.557, 19.736], [6.363, 4.646, 13.647], [9.397, 3.021, 16.751], [2.344, 6.478, 18.313], [6.912, 6.429, 12.543], [0.49, 1.553, 22.403], [7.18, 1.556, 23.934], [4.141, 9.274, 15.532], [9.61, 8.95, 15.023], [4.294, 3.212, 19.781], [9.275, 3.073, 19.92], [1.925, 8.554, 23.934], [5.37, 4.946, 20.311], [6.849, 6.806, 22.124], [1.602, 10.304, 22.118], [5.787, 7.963, 15.041], [8.614, 4.321, 15.215], [9.889, 4.982, 17.198], [9.618, 5.059, 23.88], [6.809, 7.639, 18.708], [9.62, 8.555, 23.875], [8.326, 6.805, 23.507], [4.32, 3.312, 21.929], [9.573, 6.807, 21.918], [7.178, 5.056, 23.937], [3.07, 3.302, 23.513], [8.326, 10.305, 23.504], [5.737, 1.556, 22.412], [9.576, 10.307, 21.918], [3.072, 10.302, 23.51], [6.099, 8.771, 20.255], [2.076, 1.623, 18.11], [2.907, 1.617, 20.069], [3.826, 6.336, 19.832], [3.072, 6.802, 23.513], [5.738, 8.557, 22.412], [6.525, 0.192, 19.459], [10.384, 4.983, 20.198], [8.257, 1.27, 20.079], [1.462, 8.243, 18.582], [8.172, 9.449, 18.814], [9.682, 6.65, 19.873], [6.529, 10.045, 15.098], [4.9, 1.114, 16.004], [8.469, 1.795, 15.378], [3.28, 10.23, 20.158], [0.254, 1.772, 20.173], [2.566, 0.579, 16.435], [5.908, 2.814, 15.311], [4.376, 4.596, 14.643], [8.217, 3.046, 12.574], [8.225, 10.258, 16.322], [1.756, 8.658, 16.717], [7.512, 3.266, 14.274], [5.07, 6.884, 18.452], [7.235, 7.953, 16.748], [4.973, 6.27, 15.679], [9.228, 6.586, 15.793], [0.061, 8.514, 20.272], [7.078, 4.993, 11.1], [7.629, 7.009, 14.331], [0.728, 6.316, 15.539], [5.666, 1.733, 20.364], [0.223, 9.006, 13.594]]}, "structure_after_r2SCAN": {"cell_angstrom": [10.5, 10.5, 29.0], "elements": "O Si O O Si Si O O O O O Si O Si O Si O O Si O O O O Si Si O Si O Si O Si O O O Si Si O O Si O O O Si O Si O Si Si Si O O O Si Si O O O Si O O O O O O O Si O O O O O O O O O Hf Hf O O O O O O O O Hf O O O O O O O Hf O O O O O O Hf Hf O O O O Hf O Hf Hf O O O Hf Hf O O O O Hf O O O Hf O Hf O O O Hf Hf Hf O Hf O Hf O Hf Hf Hf Hf O O Hf O Ti O Ce O Ti O O O Ce O Ce O Ti O O O Ce O O O O O Ti", "tags": "100000110010011000101101101111001010101110010001001100001110001000001010212211122222122112221212211112211111122111121221112122222222221111221111111111111111111111111111", "positions_angstrom": [[8.333, 9.476, 9.499], [5.124, 1.172, 6.085], [5.323, 3.706, 8.423], [8.865, 1.651, 5.788], [7.66, 2.62, 6.307], [10.136, 1.412, 6.758], [10.208, 10.105, 12.086], [3.704, 10.316, 18.726], [8.237, 4.099, 6.054], [4.528, 6.225, 8.429], [2.87, 3.491, 12.139], [8.641, 9.618, 7.915], [7.549, 8.554, 5.063], [3.079, 1.932, 12.641], [2.544, 4.37, 15.798], [0.167, 6.698, 8.449], [8.772, 8.165, 7.213], [3.753, 8.69, 8.89], [2.932, 10.007, 9.257], [9.89, 0.076, 7.636], [8.922, 3.354, 9.975], [3.158, 2.052, 14.231], [0.75, 8.021, 7.653], [0.075, 6.259, 11.471], [2.189, 9.421, 15.534], [2.434, 0.303, 7.948], [7.175, 8.86, 10.473], [7.757, 7.931, 11.627], [2.174, 4.253, 10.855], [3.377, 4.437, 9.842], [5.025, 7.752, 8.473], [9.002, 6.321, 5.244], [6.124, 1.863, 10.161], [10.246, 2.674, 7.786], [0.786, 0.285, 11.094], [6.013, 2.256, 8.62], [1.662, 9.717, 10.227], [3.163, 4.462, 7.025], [10.273, 2.672, 9.441], [9.498, 5.109, 11.843], [6.232, 10.007, 11.167], [3.552, 1.296, 5.704], [1.809, 5.321, 6.723], [1.515, 9.403, 14.069], [9.44, 5.14, 6.272], [1.423, 5.681, 8.276], [2.34, 0.419, 6.339], [8.324, 4.085, 11.283], [8.935, 7.883, 5.604], [7.305, 10.165, 7.19], [3.941, 0.463, 10.059], [1.852, 1.125, 12.0], [4.047, 4.688, 8.417], [1.264, 8.144, 6.103], [5.156, 1.198, 7.723], [0.493, 4.634, 6.003], [6.182, 7.936, 9.568], [5.247, 0.748, 10.942], [10.455, 1.198, 10.061], [9.471, 5.82, 7.75], [0.996, 1.225, 5.933], [10.416, 8.448, 5.2], [0.011, 7.303, 12.693], [2.024, 6.709, 5.857], [6.22, 2.295, 5.595], [6.49, 9.203, 6.142], [7.465, 2.416, 7.911], [5.609, 8.139, 6.997], [10.326, 6.941, 10.004], [2.268, 9.375, 5.816], [1.029, 3.466, 10.066], [5.518, 10.246, 5.407], [3.595, 5.096, 23.739], [7.297, 6.279, 19.358], [6.079, 10.345, 21.971], [7.554, 3.346, 23.358], [1.162, 4.92, 17.08], [9.452, 7.373, 18.003], [0.551, 2.801, 17.072], [0.829, 3.342, 21.972], [3.597, 8.594, 23.736], [6.076, 3.347, 21.976], [8.802, 3.354, 21.771], [3.597, 1.595, 23.736], [5.049, 7.284, 12.99], [4.964, 5.096, 22.266], [3.555, 10.348, 21.779], [2.206, 8.348, 19.929], [1.576, 5.62, 11.462], [0.83, 6.842, 21.975], [1.155, 1.59, 23.786], [8.849, 1.598, 23.724], [0.875, 10.325, 18.844], [-0.284, 5.093, 22.258], [7.75, 3.231, 18.003], [6.409, 8.597, 23.787], [1.154, 5.09, 23.788], [9.155, 0.77, 17.554], [4.59, 1.367, 12.292], [5.987, 0.553, 17.347], [9.098, 10.496, 19.46], [-0.281, 8.592, 22.255], [3.551, 6.848, 21.78], [3.561, 2.354, 17.682], [2.249, 4.487, 19.001], [6.115, 4.597, 13.472], [9.016, 2.897, 16.588], [1.643, 6.575, 18.174], [6.704, 6.415, 12.45], [-0.28, 1.592, 22.255], [6.41, 1.595, 23.786], [3.756, 9.04, 15.415], [9.26, 8.891, 14.89], [3.642, 3.182, 19.594], [8.508, 3.078, 19.78], [1.155, 8.594, 23.786], [4.57, 4.971, 20.173], [6.078, 6.845, 21.976], [0.832, 10.343, 21.97], [5.436, 7.874, 14.881], [8.342, 4.235, 15.104], [9.639, 4.815, 17.216], [8.848, 5.098, 23.732], [6.175, 7.672, 18.545], [8.85, 8.594, 23.727], [7.555, 6.844, 23.359], [3.55, 3.351, 21.781], [8.802, 6.847, 21.77], [6.408, 5.095, 23.789], [2.3, 3.342, 23.365], [7.556, 10.344, 23.356], [4.967, 1.595, 22.264], [8.805, 10.346, 21.77], [2.302, 10.342, 23.362], [5.347, 8.788, 20.09], [1.771, 1.463, 17.816], [2.23, 1.672, 19.876], [3.136, 6.385, 19.585], [2.301, 6.842, 23.365], [4.968, 8.596, 22.264], [5.825, 0.182, 19.294], [9.691, 5.041, 20.086], [7.517, 1.292, 19.884], [0.743, 8.283, 18.386], [7.492, 9.402, 18.806], [8.978, 6.682, 19.716], [6.104, 9.985, 14.862], [4.556, 1.014, 15.726], [8.061, 1.694, 15.21], [2.558, 10.226, 20.015], [-0.52, 1.806, 20.075], [2.269, 0.439, 16.172], [5.575, 2.786, 15.13], [4.094, 4.514, 14.495], [8.037, 3.004, 12.479], [7.794, 10.143, 16.133], [1.243, 8.664, 16.558], [7.217, 3.213, 14.112], [4.397, 6.957, 18.28], [6.72, 7.971, 16.635], [4.686, 6.177, 15.531], [8.985, 6.448, 15.752], [-0.627, 8.536, 20.127], [7.065, 5.026, 11.002], [7.333, 6.921, 14.28], [0.447, 6.167, 15.562], [4.975, 1.734, 20.214], [-0.12, 8.93, 13.452]]}, "run_times": ["melt and quench of 2 cells with the learned potential PET-MAD, 64 runs (168 atoms): 2,435 to 5,540 s each on 4 vCPUs (AMD EPYC, Intel Xeon).", "r²SCAN relaxation, 128 runs (168 atoms): 388 to 6,854 s each on 16 vCPUs (AMD EPYC, Intel Xeon).", "HSE06 single point, 3 runs (168 atoms): 588 to 840 s each on 16 vCPUs (AMD EPYC)."]}